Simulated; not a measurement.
{"formula": "Mn2CoAl", "space_group": "F-43m", "property": "dilute substitutional solute", "of": {"solute": "Sn"}, "method": {"name": "r²SCAN supercell, relaxed in a fixed cell and corrected for its strain", "program": "dft", "known_error": "In pure non-magnetic metals, plain r²SCAN missed 22 measured heats of solution by 0.13 eV on average and up to 0.5, 32 changes of volume by 0.6 Å³ and up to 3.8, with transition metals' the worst, and 18 bindings with a vacancy by 0.07 eV and up to 0.2, and all three heats at saturation were 0.3 to 0.7 eV too high; no compound was checked; no magnet was checked in this functional."}, "notes": ["One atom of Sn took the place of one of Al or Co or Mn in a ferrimagnetic supercell of 64 atoms that repeats every 10.1 Å, and the atoms were relaxed in the fixed cell. Each of four unlike sites was calculated.", "An element's sites are numbered in the order in which the structure lists them.", "The remaining notes are on the crystal's structure and ground state.", "A real form can lie above another if it is made at high pressure or temperature. DFT can also misrank two forms, as r²SCAN puts rutile above anatase, and hcp Co above bcc.", "r²SCAN puts the magnetic metals Cr, Fe and Co too low in energy beside many of their compounds, so one that has been made can seem unstable, most of all where that element is among its competing phases.", "r²SCAN can give a metal moments that are too large, or that the real one lacks, and can choose the wrong order.", "r²SCAN's large moments on Mn made several metals' volumes over 5% too large in our tests."], "caution": "The crystal's structure or ground state is in some doubt; see the notes after the results.", "values": {"replaces": "Al", "heat_of_solution_from_its_element_eV": 0.8, "chemical_potential_of_the_replaced_atom_for_that_heat_from_its_element_eV": -0.56, "heat_of_solution_at_saturation_eV": 0.82, "change_of_volume_Å3_per_solute_atom": 10.1}, "structure": {"cell": {"a": 5.838}, "sites": [["Mn", "4a", 0, 0, 0], ["Mn", "4c", 0.25, 0.25, 0.25], ["Co", "4b", 0.5, 0.5, 0.5], ["Al", "4d", 0.75, 0.75, 0.75]], "relaxed_in": "r²SCAN", "starting_structure": "a calculated one from the Materials Project"}, "ground_state": {"method": "r²SCAN", "program": "dft", "energy_above_hull_meV_per_atom": 29, "magnetic_order": "ferrimagnetic"}, "notes_on_the_results": {"notes": ["Its heat of solution on Al is 0.80 eV, counted from grey Sn (space group Fd-3m). By these energies the host lies above a mixture of other phases, and so can't grow in equilibrium. The conditions that those would set stand in for its growth, with a chemical potential, counted from the element at 0 K, of −0.56 eV for Al. The heat would be 1.71 eV on Co, 1.82 eV on Mn2 and 2.19 eV on Mn1. At saturation the heat on Al is 0.82 eV, with chemical potentials, counted from the elements at 0 K, of −0.03 eV for Sn and −0.56 eV for Al, in equilibrium with solid CoAl from the Materials Project, solid MnAl from the Materials Project, solid Mn₂Co from our own calculations and solid Mn₃Sn₂ from the Materials Project. That heat depends on how stable solid Mn₂Co really is, for which only a predicted structure was used. The higher the heat at saturation, the less dissolves. The host lies 23 meV per atom above its competing phases of other formulas, and is taken as level with them for the chemical potentials, which is a convention: setting them by the host and some of those phases could move a heat by many times that much. r²SCAN puts grey tin about 0.1 eV too low beside the metal, which raises a heat that is counted from it.", "With the Sn on Al, relaxing moves the nearest atoms: 10 Mn by 0.05 Å outwards on average; 4 Co by 0.06 Å outwards. The Sn stays on the site, and as nearest neighbours has 4 Co at 2.58 Å and 10 Mn at 2.59 to 2.95 Å. By the cell's stress and the host's bulk modulus, each atom of Sn would swell the crystal by 10.1 Å³, or 81% of a mean atom's volume. For the fixed cell's strain, 0.03 eV has been taken off its energy there. For a large misfit, larger cells changed the heats by up to 0.2 eV in our three tests, and may change them by more. The Sn has next to no moment. It changes the crystal's net moment by +0.75 μB.", "On Co the Sn would change the volume by +20.6 Å³, and has 10 Mn at 2.63 to 2.92 Å and 4 Al at 2.73 Å. On Mn2 it would change the volume by +11.3 Å³, and has 4 Co at 2.55 Å, 4 Mn at 2.61 Å and 6 Al at 2.99 Å. On Mn1 it would change the volume by +12.3 Å³, and has 4 Mn at 2.61 Å, 4 Al at 2.65 Å and 6 Co at 2.92 Å.", "No site between the atoms was calculated. Each cell was relaxed again after the Sn had been pushed 0.3 Å off its place, so that no symmetry could hold it. That gained no more than 0.02 eV. A lower form may still have been missed. Zero-point motion and the entropy of vibrations are left out.", "The remaining notes are on the crystal's structure and ground state.", "The crystal lies 29 meV per atom above another structure of this formula, one from our own calculations in space group Fm-3m."]}, "run_times": {"this_property": ["Choice of a supercell: 2 s on 16 vCPUs (Intel Xeon).", "r²SCAN single point, 3 runs (4 atoms, 3,456 k-points, spin-polarised): 8 to 15 s each on 4 vCPUs, summing to 37 s.", "r²SCAN single point, 4 runs (64 atoms, 6×6×6 k-mesh, spin-polarised): 89 s to 2.2 min each on 16 vCPUs (AMD EPYC), summing to 7.1 min.", "r²SCAN relaxation in a fixed cell, 12 runs (64 atoms, 3×3×3 k-mesh, spin-polarised): from 26 s (4 steps) to 3.5 min (6 steps) on 16 vCPUs, summing to 17 min.", "Together these used 6.5 vCPU-hours.", "Its runs, timed or not, include those on the perfect crystal, but not any shared ones behind its elements' energies and its competing phases."]}}